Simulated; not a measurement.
{"formula": "CdGeAs2", "space_group": "I-42d", "property": "the elastic constants, and the bulk, shear and Young's moduli", "method": {"name": "small strains, starting from the crystal as relaxed in optB86b-vdW", "program": "VASP 6.6.1", "run_in": "optB86b-vdW", "as_run": ["VASP strained the relaxed crystal, in optB86b-vdW."], "in_general": "The cell is strained slightly along each independent direction, its atoms are relaxed, and the elastic constants are read from the stresses, in the ground state's own method and magnetic order. The moduli are Hill's means for a dense polycrystal at 0 K. They say how a perfect crystal gives at first, and nothing of when it yields or breaks. Our DFT code, VASP or ABINIT gives the forces and stresses, and our own scripts fit the constants to them. Outside our DFT code they also relax the atoms, and they correct VASP's stress for its cutoff."}, "notes": ["VASP strained the relaxed crystal, in optB86b-vdW."], "structure": {"cell": {"a": 6, "c": 11.35}, "sites": [["Cd", "4a", 0, 0, 0], ["Ge", "4b", 0, 0, 0.5], ["As", "8d", 0.2759, 0.25, 0.125]], "relaxed_in": "optB86b-vdW", "starting_structure": "a calculated one from the Materials Project"}, "values": {"bulk_modulus_in_GPa": 57, "shear_modulus_in_GPa": 27, "Young's_modulus_in_GPa": 70}, "notes_on_the_results": {"notes": ["Elastic constants in GPa (atoms relaxed under strains of about 1%, x along a and y in the plane of a and b): C₁₁ = 83.3, C₁₂ = 43.8, C₁₃ = 45.5, C₃₃ = 73.6, C₄₄ = 37.0, C₆₆ = 35.3.", "A polycrystal, by Hill's mean: bulk modulus 56.5 GPa, shear modulus 27.1 GPa, Young's modulus 70.1 GPa, Poisson's ratio 0.29."]}, "run_times": {"this_calculation": ["The learned potential PET-OMat, finite-difference Hessian to precondition DFT's relaxation, 4 runs (8 atoms): 12 to 13 s each on 4 vCPUs (AMD EPYC), summing to 49 s.", "VASP, optB86b-vdW relaxation in a fixed cell for the elastic constants, 4 runs (8 atoms, 11×11×11 k-mesh): from 9.3 min (2 steps) to 35 min (3 steps) on 16 vCPUs, summing to 87 min.", "Together these used 23 vCPU-hours."]}}